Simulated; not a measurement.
{"formula": "TlPF6", "space_group": "R-3m", "property": "orbital make-up of the electronic states", "method": {"name": "r²SCAN, with Löwdin's projections of the states", "program": "our DFT code", "known_error": "In our tests on 61 crystals, our DFT code and VASP agreed within 0.05 eV on a centre and 1 point on a share nine times in ten, but another choice of orbitals often changes a share by 10 to 60% of itself, and typically moves a centre by 0.1 eV, or by 0.3 for an early metal's d and 0.7 for a metal's p."}, "notes": ["Our DFT code projects the states on free atoms' orbitals, made orthogonal by Löwdin's method, and our own script averages over energy, so counts and shares are approximate.", "A shell's centre is the mean energy of the middle 80% of its filled states, over all its element's atoms, and its marks are the means around their 10% and 90% points. Its count includes its share of the bonds, so a formally empty shell has one too.", "What a shell has below the lowest energy that is counted, as in the 2s bands of N, O and F, is left out, so its count can be short.", "Energies are from the valence-band top, and states are counted down to −12 eV, or −17 for Tl 6s. A shell may have gaps between its marks, so its centre is a mean and needn't be a level. Weight in a distant band can pull a mark far out, and the centre too.", "The shares of the highest filled and the lowest empty state are means over any states that are degenerate with them. Those within 0.3 eV can differ, since a flatter band nearby can outweigh that state.", "The rest of the states lies in shells that aren't named, such as most elements' outer s, or in no orbital, as between the atoms.", "These states are calculated without spin–orbit coupling, which would split Tl 6p.", "The remaining notes are on the crystal's structure and ground state.", "Without spin–orbit coupling, the gap in r²SCAN of a halide of Tl or Pb is typically about 10% too narrow.", "With spin–orbit coupling a gap in r²SCAN is usually too narrow, so it needn't be nearer the real one than the gap without."], "structure": {"cell": {"a": 5.356, "c": 14.43}, "sites": [["Tl", "3a", 0, 0, 0], ["P", "3b", 0, 0, 0.5], ["F", "18h", 0.1425, 0.8575, 0.4353]], "relaxed_in": "r²SCAN", "starting_structure": "a calculated one from the Materials Project"}, "values": {"filled_shells": {"Tl 6s": {"electrons_per_atom": 2.0, "centre_eV": -0.84, "lower_mark_eV": -3.6, "upper_mark_eV": -0.1}, "Tl 6p": {"electrons_per_atom": 0.3, "centre_eV": -3.41, "lower_mark_eV": -7.0, "upper_mark_eV": -2.0}, "P 3p": {"electrons_per_atom": 0.8, "centre_eV": -6.17, "lower_mark_eV": -6.3, "upper_mark_eV": -6.0}, "F 2p": {"electrons_per_atom": 5.5, "centre_eV": -3.12, "lower_mark_eV": -6.4, "upper_mark_eV": -1.1}}, "shares_within_0.3_eV_of_the_valence_band_top_percent": {"Tl 6s": 71, "F 2p": 28, "the rest": 1}, "shares_within_0.3_eV_of_the_conduction_band_bottom_percent": {"Tl 6p": 87, "F 2p": 2, "the rest": 10}, "shares_of_the_highest_filled_state_percent": {"Tl 6s": 67, "F 2p": 32}, "shares_of_the_lowest_empty_state_percent": {"Tl 6p": 87, "F 2p": 1, "the rest": 11}}, "ground_state": {"method": "r²SCAN", "program": "our DFT code", "energy_above_hull_meV_per_atom": 0, "magnetic_order": "none"}, "run_times": {"this_property": ["Our DFT code, r²SCAN single point with density of states (8 atoms, 6×6×6 k-mesh, 13×13×13 k-mesh for the density of states): 12 s on 16 vCPUs (Intel Xeon)."]}}